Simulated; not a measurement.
{"formula": "Bi2CuAlS5", "space_group": "Cmc2_1", "property": "relaxed structure and formation energy", "method": {"name": "r²SCAN", "program": "dft", "known_error": "On compounds other than oxides and halides in our tests, it missed measured formation enthalpies by 0.06 eV per atom and volumes by 1.6% on average. Its competing phases and elements may have used any of our builds. Put on one zero, their energies agreed within 0.13 meV per atom in nine of ten, but about one magnetic run in fifty ended in another state."}, "notes": ["A learned potential took the relaxation's first steps, and DFT finished it. No distortion of lower symmetry was looked for, except any that an order of spins or orbitals brings, so the crystal may be unstable against one.", "The values with spin–orbit coupling rest on a further run, with no atom moved. All the others leave it out. In our tests on four compounds of Pb, formation energies lay 0.12 eV per atom below measured enthalpies on average without the coupling, and 0.03 below with it.", "The hull is built from a list of measured and predicted phases of these elements, in the same method. Most of those were relaxed by a learned potential and then loosely by DFT, which in a few left the potential's cell as it was.", "In our tests the cohesive energies of 22 transition metals missed by 0.4 eV per atom on average, and a compound carries its elements' errors in proportion.", "Without spin–orbit coupling, which lowers free atoms of Tl, Pb, Bi and Po, the cohesive energy is too high.", "A label such as Bi1 counts that element's sites, in the structure's order.", "Our list of phases has no other structure of this formula, so none was compared.", "Its two gaps alone don't show whether spin–orbit coupling has inverted the bands.", "r²SCAN puts Cu's and Ag's filled d levels too high, so such a compound's gap is typically 0.6 to 1.1 eV too narrow, and can close.", "With spin–orbit coupling a gap in r²SCAN is usually too narrow, unless the bands are inverted, so it needn't be nearer the real one than the gap without."], "structure": {"cell": {"a": 3.793, "b": 17.783, "c": 11.771}, "sites": [["Bi", "4a", 0, 0.0989, 0], ["Bi", "4a", 0, 0.1507, 0.4251], ["Cu", "4a", 0, 0.4573, 0.1949], ["Al", "4a", 0, 0.2073, 0.7383], ["S", "4a", 0, 0.0747, 0.7778], ["S", "4a", 0, 0.2906, 0.1085], ["S", "4a", 0, 0.2928, 0.3853], ["S", "4a", 0, 0.344, 0.7633], ["S", "4a", 0, 0.4955, 0.0178]], "relaxed_in": "r²SCAN", "before_relaxation": {"source": "a calculated one from the Alexandria database", "space_group": "Cmc2_1", "cell": {"a": 3.819, "b": 17.731, "c": 11.958}, "sites": [["Bi", "4a", 0, 0.1002, 0], ["Bi", "4a", 0, 0.151, 0.4379], ["Cu", "4a", 0, 0.458, 0.1968], ["Al", "4a", 0, 0.2097, 0.744], ["S", "4a", 0, 0.0759, 0.7782], ["S", "4a", 0, 0.2835, 0.1157], ["S", "4a", 0, 0.2943, 0.3906], ["S", "4a", 0, 0.3453, 0.7772], ["S", "4a", 0, 0.4944, 0.02]]}}, "values": {"formation_energy_eV_per_atom": -0.569, "energy_above_hull_meV_per_atom": 100, "cohesive_energy_eV_per_atom": 3.55, "band_gap_eV": 0.94, "gap_is_direct": false, "least_direct_gap_eV": 1.02, "density_g_per_cm3": 5.59, "volume_Å3_per_atom": 22.06, "magnetic_order": "none", "formation_energy_with_spin_orbit_eV_per_atom": -0.508, "band_gap_with_spin_orbit_eV": 0.49, "least_direct_gap_with_spin_orbit_eV": 0.59, "dimensions_of_bonding": 3, "is_polar": true, "nearest_neighbours_Å": {"Cu–S": 2.19, "Al–S": 2.4, "Bi–S": 2.57}, "neighbours": {"Bi1": "5 S (3 at 2.65 and 2 at 3.02 Å)", "Bi2": "7 S (3 at 2.57 to 2.69 and 4 at 3.06 to 3.40 Å)", "Cu": "4 S (1 at 2.19, 2 at 2.21 and 1 at 3.13 Å) [CuS₃ trigonal plane; 2 more S at 3.63 to 3.68 Å]", "Al": "6 S at 2.40 to 2.57 Å [AlS₆ octahedron, angles 81 to 102°]", "S1": "2 Cu at 2.21 Å, 1 Al at 2.40 Å and 1 Bi at 2.65 Å", "S2": "2 Al at 2.44 Å (102° apart), 2 Bi at 3.06 Å and 1 Cu at 3.13 Å", "S3": "2 Al at 2.57 Å and 3 Bi (1 at 2.57 and 2 at 3.02 Å)", "S4": "1 Al at 2.45 Å and 2 Bi at 2.69 Å", "S5": "1 Cu at 2.19 Å and 4 Bi (2 at 2.65 and 2 at 3.40 Å)"}, "shortest_distances_of_other_pairs_Å": {"Cu–Al": 3.52, "Bi–Al": 3.64, "Bi–Bi": 3.79, "Cu–Cu": 3.79, "Al–Al": 3.79, "Bi–Cu": 3.9}, "lowest_mixture_of_other_formulas": [{"formula": "Bi2S3", "space_group": "Pnma", "share_of_atoms": 0.556, "formation_energy_eV_per_atom": -0.427, "structure_is_from": "the Materials Project"}, {"formula": "CuAlS2", "space_group": "I-42d", "share_of_atoms": 0.444, "formation_energy_eV_per_atom": -0.971, "structure_is_from": "the Materials Project"}], "energy_above_that_mixture_meV_per_atom": 100}, "notes_on_the_results": {"notes": ["Through its 5 S, Bi1 shares a face with 1 Al, edges with 3 Bi, and corners with 4 Bi (Bi–S–Bi 123 to 155°), 4 Cu and 2 Al. Through its 7 S, Bi2 shares faces with 2 Bi, edges with 1 Bi, 2 Cu and 3 Al, and corners with 4 Bi and 2 Al. Through its 4 S, Cu shares edges with 2 Bi and 2 Al, and corners with 4 Bi and 2 Cu (Cu–S–Cu 118°). Through its 6 S, Al shares a face with 1 Bi, edges with 3 Bi, 2 Cu and 2 Al, and corners with 4 Bi.", "The formation energy is relative to rhombohedral Bi, fcc Cu, fcc Al and orthorhombic S₈.", "No moments survive from a start with parallel spins.", "The band gap is indirect, from Γ to a point near k = (0.38, 1, 0.44). The least direct gap lies at the zone-boundary point k = (0, 1, 0). Here k is in the reciprocal axes of the conventional cell."]}, "run_times": {"relaxation_and_ground_state": ["The learned potential PET-MAD, first guess at the structure, which DFT may not use (18 atoms): 18 s on 4 vCPUs (AMD EPYC).", "r²SCAN single point, 2 runs (18 atoms): 20 s (40 k-points) and 31 s (24 k-points, spin-polarised) on 4 vCPUs (AMD EPYC).", "r²SCAN single point (18 atoms, 160 k-points): 15 s on 16 vCPUs (AMD EPYC).", "r²SCAN relaxation, 2 runs (18 atoms): 13 s (120 k-points, 2 steps) and 34 s (81 k-points, 11 steps) on 16 vCPUs (AMD EPYC).", "r²SCAN single point with band energies, 3 runs (18 atoms, 81 k-points): from 18 s (bands at 39 k-points) to 21 s (bands at 87 k-points) on 16 vCPUs (AMD EPYC), summing to 57 s.", "r²SCAN+SOC single point with band energies, 2 runs (18 atoms, 40 k-points): 26 s (bands at 12 k-points) and 37 s (with a search for the band edges over many further k-points) on 16 vCPUs (AMD EPYC).", "Together these used 53 vCPU-minutes."]}}